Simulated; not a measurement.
{"formula": "ScHfZnAl", "space_group": "F-43m", "property": "orbital make-up of the electronic states", "method": {"name": "r²SCAN, with Löwdin's projections of the states", "program": "our DFT code", "known_error": "In our tests on 61 crystals, our DFT code and VASP agreed within 0.05 eV on a centre and 1 point on a share nine times in ten, but another choice of orbitals often changes a share by 10 to 60% of itself, and typically moves a centre by 0.1 eV, or by 0.3 for an early metal's d and 0.7 for a metal's p."}, "notes": ["Our DFT code projects the states on free atoms' orbitals, made orthogonal by Löwdin's method, and our own script averages over energy, so counts and shares are approximate.", "A shell's centre is the mean energy of the middle 80% of its filled states, over all its element's atoms, and its marks are the means around their 10% and 90% points. Its count includes its share of the bonds, so a formally empty shell has one too.", "In our tests against measurement (in arXiv:1505.05245 and arXiv:2007.11150), r²SCAN put the d states of Zn and Cd 1.6 to 3.2 eV too high.", "Energies are from the Fermi level, and states are counted down to −17 eV. A shell may have gaps between its marks, so its centre is a mean and needn't be a level. Weight in a distant band can pull a mark far out, and the centre too.", "Densities of states are of both spins, and are converged to about 5%, except beside narrow peaks and in dips. Those at the Fermi level are averaged over about 0.1 eV, so beside a steep edge they take in its tail.", "The rest of the states lies in shells that aren't named, such as most elements' outer s, or in no orbital, as between the atoms. Most metals' empty p shells aren't projected on, so their neighbours' counts and shares take in part of that weight.", "The d shell of Sc is wide enough to take in part of the neighbours' states, so its weight in the filled states and at the Fermi level can be too high.", "These states are calculated without spin–orbit coupling, which would split Hf 5d."], "values": {"filled_shells": {"Sc 3d": {"electrons_per_atom": 2.0, "centre_eV": -1.8, "lower_mark_eV": -5.0, "upper_mark_eV": -0.3}, "Hf 5d": {"electrons_per_atom": 3.4, "centre_eV": -2.06, "lower_mark_eV": -5.2, "upper_mark_eV": -0.4}, "Zn 3d": {"electrons_per_atom": 9.9, "centre_eV": -7.48, "lower_mark_eV": -7.6, "upper_mark_eV": -7.4}, "Al 3p": {"electrons_per_atom": 2.7, "centre_eV": -2.65, "lower_mark_eV": -5.8, "upper_mark_eV": -1.1}}, "states_at_the_fermi_level_per_eV_per_atom": 0.45, "mean_states_per_eV_per_atom_in_ranges_from_the_fermi_level": {"−1.5 to 0 eV": 0.58, "−0.3 to 0 eV": 0.48, "0 to 0.3 eV": 0.36, "0 to 1.5 eV": 0.8}, "shares_at_the_fermi_level_percent": {"Hf 5d": 48, "Sc 3d": 36, "Al 3p": 6, "Zn 3d": 1, "the rest": 10}, "states_at_the_fermi_level_per_eV_per_atom_of_its_element": {"Sc 3d": 0.64, "Hf 5d": 0.87, "Zn 3d": 0.01, "Al 3p": 0.1}}, "structure": {"cell": {"a": 6.652}, "sites": [["Sc", "4a", 0, 0, 0], ["Hf", "4b", 0.5, 0.5, 0.5], ["Zn", "4c", 0.25, 0.25, 0.25], ["Al", "4d", 0.75, 0.75, 0.75]], "relaxed_in": "r²SCAN", "starting_structure": "a calculated one from the Alexandria database"}, "ground_state": {"method": "r²SCAN", "program": "our DFT code", "energy_above_hull_meV_per_atom": 107, "magnetic_order": "none"}, "notes_on_the_results": {"notes": ["Within 1.5 eV of the Fermi level the density of states, per eV and atom and averaged over about 0.1 eV, is highest (1.31) at +1.40 eV. Within 1.5 eV of the Fermi level it is lowest (0.32) at +0.15 eV."]}, "run_times": {"this_property": ["Our DFT code, r²SCAN single point with density of states (4 atoms, 9×9×9 k-mesh, 17×17×17 k-mesh for the density of states): 29 s on 4 vCPUs (Intel Xeon)."]}}